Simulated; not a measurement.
{"reaction": "AlH2(OMe) → AlH2 + OMe", "what": "Loss of OMe from dihydrido(methoxo)aluminium as a radical, in the gas", "ligands": {"OMe": "methoxo"}, "about": "Each species is calculated as one uncharged molecule in vacuum, in its lowest form found, whatever its form in a real solid, liquid or vapour. Molecules are chosen to fill series, and some have never been made.", "series": ["Loss of OMe from MH2(OMe) as a radical, in the gas", "Loss of X from AlH2X as a radical, in the gas", "Loss of OMe from Al(OMe)Z2 as a radical, in the gas"], "method": {"program": "The DFT code, in Gaussian basis sets, with all electrons and scalar relativity (X2C).", "structures": "Shapes, conformers and spins were searched with the learned potential OrbMol-v2. The lowest few of each spin were then relaxed in PBE0-D3(BJ), which also gave the harmonic vibrations. That used x2c-TZVPPall on C and H, and the energies' basis on other atoms.", "energies": "Single points on those structures, each with a search for lower electronic states, in x2c-TZVPPall (quadruple zeta from K on) with added diffuse functions, and with no counterpoise correction. Open shells are unrestricted, and so is a singlet where that lowers it. Each species has the spin that is lowest in ωB97M-V, which is the main method. ωB97M(2) is a double hybrid.", "CCSD(T)": "On restricted Hartree–Fock orbitals, in x2c-TZVPPall, plus MP2's change on going to x2c-QZVPPall with added diffuse functions. Hf to Hg instead have cc-pwCVTZ-PP and cc-pwCVQZ-PP, with core potentials. The valence is correlated, with any shells just under it, and the rest is frozen. It isn't extrapolated to a complete basis.", "thermal_terms": "An ideal gas at 1 bar, of rigid rotors with PBE0-D3(BJ)'s unscaled harmonic vibrations. The entropy of modes under about 100 cm⁻¹ is damped by Grimme's formula. Only one conformer counts, so entropies and free energies of floppy molecules are rough. All the methods share these terms, and the spin–orbit shift.", "charges_and_bond_orders": "Intrinsic charges and spin populations come from the DFT code's own form of intrinsic atomic orbitals, and bond orders are Wiberg–Mayer indices in similar orbitals.", "spin_orbit_coupling": "Only degenerate radicals' first-order lowering is counted, from their PBE0 orbitals, or for a free atom from the DFT code's built-in PBE atom."}, "check_against_measurements": "This reaction counts as unchecked, as the check had too few cases like it. On 36 measured main-group bond enthalpies (nearly all to H, halogens or alkyls, and none of them to Ga or In), ωB97M-V is off by a mean of 10 kJ/mol (3.1%), and passes the marks that were set beforehand.", "check_of_the_search": "Of 139 random reactions that were searched again, with 2.5 times the effort and other random starts, 0 of 263 species and 2 of 32 saddles came out over 4 kJ/mol lower. The largest fall in a barrier was 41 kJ/mol (13%). The reaction enthalpies moved by a mean of 0.1 kJ/mol (0.04%). That leaves out 1 whose repeat hadn't ended.", "products_less_reactants": {"enthalpy_at_298_K_kJ_per_mol": {"ωB97M-V": 483.8, "PBE0-D3(BJ)": 452.3, "r²SCAN-D4": 452.5, "ωB97M(2)": 484.8, "CCSD(T)": 487.4}, "agreement": "The 5 values agree on its sign. They span 35 kJ/mol, or 7% of ωB97M-V's.", "its_parts_kJ_per_mol": {"ωB97M-V electronic energy": 502.8, "spin–orbit shift": -0.8, "PBE0-D3(BJ) zero-point energy": -22.9, "heating to 298 K": 4.7}, "PBE0-D3(BJ)_entropy_at_298_K_J_per_mol_K": 152, "ωB97M-V_Gibbs_energy_at_1_bar_kJ_per_mol": {"298 K": 439, "500 K": 407, "700 K": 377}, "D3(BJ)_dispersion's_part_of_PBE0's_value_kJ_per_mol": 3.9}, "the_broken_bond_in_PBE0-D3(BJ)": {"ligand": "OMe", "distances_Å": {"Al–O": 1.687}, "bond_order": 0.83, "relaxed_force_constant_N_per_m": 405, "ligand's_intrinsic_charge_e": -0.49, "ligand's_Bader_charge_e": -0.84, "electronic_energy_to_part_the_unrelaxed_fragments_kJ_per_mol": 477, "their_relaxation_afterwards_kJ_per_mol": {"the rest": -2, "the ligand": -5}}, "ceilings_on_the_rate": {"method": "A rough ceiling, as no path was searched: the equilibrium constant, times the rate at which the two products would rejoin if every collision of hard spheres 5 Å across did so, and at most kT/h. A barrier to rejoining, a change of spin or the need to line up makes the real rate lower, perhaps by powers of ten. It's the forward rate alone, in the high-pressure limit, so a small molecule at a reactor's pressure can be far slower, and a surface far faster. The rates aren't checked against measurements, and an error of 10 kJ/mol changes one 8-fold at 300 °C. The methods share their entropies, whose error can be tenfold too, and isn't in the spread.", "200 °C": {"log10_of_the_rate_per_s": {"ωB97M-V": -35.4, "PBE0-D3(BJ)": -32.0, "r²SCAN-D4": -32.0, "ωB97M(2)": -35.6, "CCSD(T)": -35.8}, "spread_across_methods_in_powers_of_ten": 3.9, "in_ωB97M-V": {"set_by": "the products' parting", "ΔH_kJ_per_mol": 484, "log10_of_the_prefactor_of_exp(−ΔH/RT)_per_s": 17.9}}, "300 °C": {"log10_of_the_rate_per_s": {"ωB97M-V": -26.2, "PBE0-D3(BJ)": -23.3, "r²SCAN-D4": -23.3, "ωB97M(2)": -26.2, "CCSD(T)": -26.5}, "spread_across_methods_in_powers_of_ten": 3.2, "in_ωB97M-V": {"set_by": "the products' parting", "ΔH_kJ_per_mol": 483, "log10_of_the_prefactor_of_exp(−ΔH/RT)_per_s": 17.9}}, "400 °C": {"log10_of_the_rate_per_s": {"ωB97M-V": -19.6, "PBE0-D3(BJ)": -17.2, "r²SCAN-D4": -17.2, "ωB97M(2)": -19.7, "CCSD(T)": -19.9}, "spread_across_methods_in_powers_of_ten": 2.7, "in_ωB97M-V": {"set_by": "the products' parting", "ΔH_kJ_per_mol": 482, "log10_of_the_prefactor_of_exp(−ΔH/RT)_per_s": 17.8}}}, "species": [{"species": "AlH2(OMe)", "name": "dihydrido(methoxo)aluminium", "formula": "CH5AlO", "spin": "singlet", "starts_relaxed": {"by the learned potential": 24, "by DFT, until clearly higher": 3}, "in_PBE0-D3(BJ)": {"bonds_to_the_centre": [{"ligand": "H", "count": 2, "distances_Å": {"Al–H": 1.584}, "bond_order": 0.89, "relaxed_force_constant_N_per_m": 211, "ligand's_intrinsic_charge_e": -0.25}, {"ligand": "OMe", "count": 1, "distances_Å": {"Al–O": 1.687}, "bond_order": 0.83, "relaxed_force_constant_N_per_m": 405, "ligand's_intrinsic_charge_e": -0.49}], "angles_degrees": {"H–Al–H": [125], "H–Al–O": [116, 118]}, "centre's_charge_e": {"intrinsic": 0.98, "Bader": 2.31}, "dipole_moment_D": 0.88, "highest_filled_level_eV": -8.11, "orbital_gap_eV": 7.05, "zero_point_energy_kJ_per_mol": 144.9, "entropy_at_298_K_J_per_mol_K": 295, "strongest_harmonic_infrared_bands_[cm⁻¹,km/mol]": [[611, 230], [785, 263], [1223, 168], [1921, 145], [1957, 182]], "atoms_Å": "Al 0.000 0.000 0.000; H -0.324 -1.495 0.410; H -0.945 1.235 0.250; C 2.540 -0.486 -1.150; O 1.467 0.324 -0.766; H 2.696 -0.415 -2.231; H 2.381 -1.542 -0.898; H 3.458 -0.153 -0.656"}}, {"species": "AlH2", "name": "aluminium dihydride", "formula": "H2Al", "spin": "doublet", "⟨S²⟩_in_ωB97M-V": 0.751, "starts_relaxed": {"by the learned potential": 8, "by DFT, until clearly higher": 3}, "in_PBE0-D3(BJ)": {"bonds_to_the_centre": [{"ligand": "H", "count": 2, "distances_Å": {"Al–H": 1.601}, "bond_order": 0.94, "relaxed_force_constant_N_per_m": 193, "ligand's_intrinsic_charge_e": -0.22}], "angles_degrees": {"H–Al–H": [118]}, "centre's_charge_e": {"intrinsic": 0.43, "Bader": 1.45}, "centre's_intrinsic_spin_population": 0.88, "dipole_moment_D": 0.42, "highest_filled_level_eV": -5.61, "orbital_gap_eV": 3.4, "zero_point_energy_kJ_per_mol": 26.5, "entropy_at_298_K_J_per_mol_K": 214, "strongest_harmonic_infrared_bands_[cm⁻¹,km/mol]": [[760, 200], [1815, 93], [1857, 324]], "atoms_Å": "Al 0.000 0.000 0.000; H -0.313 0.909 1.281; H 1.532 -0.259 -0.386"}}, {"species": "OMe", "name": "methoxyl radical", "formula": "CH3O", "smiles": "C[O]", "spin": "doublet", "⟨S²⟩_in_ωB97M-V": 0.754}], "run_times": ["search over shapes, conformers and spins, with the learned potential OrbMol-v2, 3 runs (3 to 8 atoms): 13 to 32 s each on 4 vCPUs (AMD EPYC).", "PBE0-D3(BJ) relaxations and vibrations, in the DFT code, 3 runs (3 to 8 atoms): 16 to 72 s each on 4 vCPUs (AMD EPYC).", "single points in four functionals, with PBE0's charges and bond orders, in the DFT code, 3 runs (3 to 8 atoms): 10 to 33 s each on 4 vCPUs (AMD EPYC).", "CCSD(T) in a triple-zeta basis, and MP2 in a quadruple-zeta one, in the DFT code (8 atoms): 11 s on 8 vCPUs (AMD EPYC).", "CCSD(T) in a triple-zeta basis, and MP2 in a quadruple-zeta one, in the DFT code, 2 runs (3 to 5 atoms): 10 to 16 s each on 4 vCPUs (AMD EPYC).", "PBE0-D3(BJ) single points of the two unrelaxed fragments, in the DFT code (3 atoms): 7 s on 4 vCPUs (AMD EPYC)."]}